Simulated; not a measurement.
{"formula": "YTa2CrC4", "space_group": "Cmcm", "property": "magnetic moments under pressure", "method": {"name": "r²SCAN, from cells of slightly less and more volume with the shape and atoms relaxed, at 0 K", "program": "dft", "known_error": "In our tests of r²SCAN on three strongly magnetic metals, the net moment's fall with pressure was within 12% of the measured one in two of them, but three times too small in YFe₂, and in 29 crystals whose d ln m/d ln V was 1 or more, another meta-GGA found no magnetic order in half, and typically differed by a factor of two in the rest."}, "notes": ["The values leave out spin–orbit coupling.", "The remaining notes are on the crystal's structure and ground state.", "r²SCAN puts the magnetic metals Cr, Fe and Co too low in energy beside many of their compounds, so one that has been made can seem unstable, most of all where that element is among its competing phases.", "r²SCAN can give a metal moments that are too large, or that the real one lacks, and can choose the wrong order."], "structure": {"cell": {"a": 3.202, "b": 11.041, "c": 10.956}, "sites": [["Y", "4c", 0, 0.1025, 0.25], ["Ta", "8f", 0, 0.37, 0.0417], ["Cr", "4c", 0, 0.8353, 0.25], ["C", "4a", 0, 0, 0], ["C", "4c", 0, 0.4295, 0.25], ["C", "8f", 0, 0.2639, 0.6159]], "relaxed_in": "r²SCAN", "starting_structure": "a calculated one from the Alexandria database"}, "values": {"log_moment_slope_with_log_volume": 4.05, "hydrostatic_bulk_modulus_GPa": 235}, "ground_state": {"method": "r²SCAN", "program": "dft", "energy_above_hull_meV_per_atom": 51, "magnetic_order": "antiferromagnetic"}, "notes_on_the_results": {"notes": ["With 2% less and more volume (steps of 0.02 in ln V), and the shape and atoms relaxed, in the same magnetic order, the pressure changes by +4.89 and −4.51 GPa, which is a bulk modulus of 235 GPa. Each 1% of volume changes a by 0.34%, b by 0.29% and c by 0.37%.", "The integral of the spin density's size, which is 0.15 μB per atom, changes by −8.30% when squeezed and by +7.89% when stretched, so d ln m/d ln V is 4.05."]}, "run_times": {"this_property": ["r²SCAN relaxation in a fixed cell, 6 runs (16 atoms, 450 k-points, spin-polarised): from 57 s (3 steps) to 2.2 min (5 steps) on 16 vCPUs (Intel Xeon), summing to 9.2 min."]}}